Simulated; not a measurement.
{"material": "amorphous SiO₂/largely crystalline HfO₂ with an oxide layer of 50% Dy and 50% Ra", "family": "dipole layers between amorphous silica and largely crystalline hafnia", "design": {"dopant": "Dy", "codopant": "Ra", "share": 50}, "added_cations_1e14_per_cm2": {"Dy": 3.63, "Ra": 3.63}, "method": "Learned potentials made this structure. NEP89 quenched the two films, and PET-MAD relaxed them, and then, with every mass set to 25 u, melted the middle of the stack at 5000 K, held it at 3200 K for 4.5 ps, cooled it to 1400 K in 9 ps and then to 100 K, and relaxed it. r²SCAN in our DFT code at 500 eV (PAW, Γ point, dipole correction) then relaxed it for up to 12 steps, towards 0.12 eV/Å. Atoms tagged 0 stayed where the potentials put them, and those tagged 2 moved as one body. The undoped stacks' and crystalline oxides' values were calculated beforehand in our DFT code, with the same PAW files. A threshold shift is the vacuum step of a blank, which is the same stack with a layer of HfO₂, less this stack's. The learned potential is poor for open 4f shells, so it melted Y in place of Dy, and only the DFT relaxation tells the two apart. There Dy is trivalent, with its 4f electrons held in the core, so their levels are left out of the gap.", "check_against_measurements": "This method missed its check: for six elements, differences between mean shifts were 0.32 V off, where 0.25 was allowed and predicting no change gives 0.44. That supports a large change's direction, and not its size. The other quantities are unchecked. Measured with Dy alone, in other stacks: about −0.25 V from a 1 nm cap, of which an unknown share reached the interface (Van Elshocht et al., Journal of Vacuum Science and Technology B 27, 209, 2009). No measured shift was compared for Ra.", "limits": "There is no silicon channel, gate metal or fixed charge, and the layer was put at the interface by hand. The potentials have no explicit long-range electrostatics. PET-MAD's energies favour large dipoles more than r²SCAN's do, so it probably exaggerates differences between layers. The slab's free faces can set its gap. The melt's height is fixed by an assumed volume for each oxide, which the added thickness mostly repeats.", "note": "This is one small glass. Its step scatters from glass to glass by 0.6 to 1.2 V, depending on the layer, so only the mean of many is a prediction. A state's shares are as our DFT code divides it among the atoms, and another division would give other shares.", "caution": "Some of these results are doubtful; see the notes after them.", "zero_of_the_shifts": "The blank only adds HfO₂ to HfO₂, which should shift nothing, yet its vacuum step lies 0.26 ± 0.05 V from that of the stack with no layer, for an unknown cause. So the zero of these shifts is unsure by about that much, and those from the blank were mostly more negative than the measured ones.", "threshold_shift_of_all_cells_V": {"mean": -0.805, "standard_error": 0.084, "cells": 126, "mean_from_the_stack_with_no_layer": -0.534}, "r2SCAN": {"vacuum_step_hafnia_less_silica_eV": 0.933, "slab_gap_eV": 2.69, "highest_filled_state_shares": {"O": 0.95, "Si": 0.0, "Hf": 0.05, "Dy": 0.0, "Ra": 0.0}, "lowest_empty_state_shares": {"O": 0.57, "Si": 0.1, "Hf": 0.01, "Dy": 0.29, "Ra": 0.02}, "threshold_shift_V": -1.817, "largest_force_left_eV_per_angstrom": 0.111, "dopants": {"Dy": {"effective_coordination_number": 4.63, "oxygen_bond_angstrom": 2.198, "share_of_its_oxygens_on_Si": 0.53, "share_of_its_oxygens_on_Hf": 0.65}, "Ra": {"effective_coordination_number": 6.15, "oxygen_bond_angstrom": 2.805, "share_of_its_oxygens_on_Si": 0.04, "share_of_its_oxygens_on_Hf": 1.0}}, "Si_O_Si_bridges": 43, "oxygens_on_one_Si": 10, "O_O_bonds": 0}, "structure_from_the_learned_potentials": {"cell_angstrom": [10.5, 10.5, 30.0], "elements": "O Si O O O O Si O O O Si O O Si O O Si Si Si O O Si O O O Si Si O Si O O O Si O O Si Si O O Si O Si O Si O O O O Si Si O O Si O O Si O O Si O O O O O O O Si O O O Si O O O Hf O O O O O Hf O O Hf O O Hf O O O Hf O O O Hf O O O Hf O Hf O O O O O O O O O O O Hf O O Hf Hf Hf O O Hf O O Hf Hf Hf Hf Hf Hf Hf O O O Hf Hf Hf O O O O O O Hf O Dy Dy O O O O Ra O O Dy Ra O Ra Ra O O Dy O", "tags": "010010001011001101110100101100110100100110001000000100100001011101101111112212221112112212212112212111222112122222112122222121222111111121111212111111111111111111", "positions_angstrom": [[7.891, 5.193, 6.551], [9.388, 1.871, 10.698], [6.822, 0.282, 8.281], [1.609, 0.13, 8.231], [3.498, 1.926, 12.356], [0.536, 1.276, 6.11], [8.693, 3.921, 7.215], [8.406, 7.182, 8.252], [8.503, 7.522, 12.275], [0.491, 7.145, 8.145], [8.747, 4.713, 10.277], [7.889, 1.89, 10.07], [2.058, 3.404, 5.601], [9.74, 7.282, 9.191], [9.828, 5.983, 10.266], [7.018, 8.731, 10.095], [4.563, 2.6, 8.49], [3.679, 9.23, 10.755], [9.756, 7.273, 13.362], [7.336, 5.03, 10.894], [5.439, 8.671, 7.984], [2.255, 1.114, 11.701], [3.94, 5.146, 5.462], [1.858, 6.798, 5.872], [2.462, 5.51, 10.115], [4.308, 0.776, 6.161], [5.778, 5.41, 11.302], [3.881, 8.818, 12.292], [6.03, 9.64, 9.134], [7.02, 7.79, 6.078], [9.719, 1.044, 11.979], [6.072, 1.612, 12.034], [7.302, 1.797, 8.547], [9.545, 8.577, 10.192], [4.41, 7.724, 5.716], [0.564, 7.515, 6.548], [6.946, 0.696, 13.072], [9.622, 7.086, 5.92], [4.414, 2.258, 5.412], [4.801, 2.496, 11.561], [9.649, 3.563, 11.075], [1.221, 1.483, 9.034], [6.127, 2.892, 8.587], [3.434, 6.524, 6.198], [5.089, 4.045, 11.879], [3.928, 3.719, 7.535], [5.436, 10.142, 5.804], [4.317, 1.161, 7.752], [8.194, 6.815, 6.672], [3.628, 3.622, 5.946], [8.135, 2.38, 7.263], [5.907, 10.462, 14.102], [0.884, 2.815, 6.53], [3.536, 6.479, 7.808], [1.627, 2.11, 10.556], [1.424, 10.497, 6.609], [8.848, 4.271, 8.776], [2.868, 0.084, 5.873], [5.616, 8.594, 6.367], [1.471, 0.531, 12.955], [0.703, 9.109, 6.291], [5.731, 6.504, 12.432], [6.218, 3.141, 19.362], [4.895, 10.119, 10.154], [10.112, 3.799, 6.442], [4.19, 2.442, 10.042], [3.597, 6.418, 9.407], [1.507, 2.741, 8.046], [5.048, 5.874, 9.92], [10.136, 1.38, 9.333], [8.206, 8.737, 11.204], [3.332, 7.957, 9.869], [7.766, 9.715, 18.978], [1.289, 10.233, 15.303], [10.082, 0.731, 23.058], [8.334, 10.115, 22.772], [8.606, 1.658, 18.634], [6.582, 9.793, 24.583], [8.333, 7.391, 22.579], [8.33, 2.141, 22.572], [8.715, 6.894, 19.343], [10.31, 8.783, 13.708], [6.199, 0.4, 16.973], [4.831, 8.645, 24.16], [3.009, 6.27, 20.894], [3.898, 8.845, 14.966], [1.33, 8.647, 24.164], [1.33, 4.868, 22.774], [6.864, 4.755, 16.575], [4.831, 10.116, 22.769], [8.331, 3.392, 24.158], [3.157, 10.326, 17.207], [8.332, 4.866, 22.772], [10.106, 0.741, 20.932], [9.711, 10.436, 19.302], [3.082, 2.1, 24.528], [3.086, 7.351, 24.536], [2.002, 3.193, 17.492], [6.581, 5.98, 23.063], [3.193, 0.828, 20.972], [10.088, 0.503, 14.086], [10.235, 8.459, 19.543], [4.829, 4.868, 22.773], [6.578, 7.352, 24.531], [6.58, 2.1, 24.526], [3.071, 3.49, 20.227], [8.09, 1.447, 13.899], [4.827, 7.392, 22.576], [2.472, 8.797, 19.551], [4.829, 2.142, 22.572], [10.078, 2.099, 24.531], [1.331, 10.117, 22.771], [3.081, 0.731, 23.057], [1.328, 7.394, 22.582], [8.706, 5.134, 18.429], [7.934, 6.39, 16.235], [8.333, 8.644, 24.162], [2.739, 4.626, 18.697], [3.08, 9.793, 24.584], [1.328, 2.144, 22.574], [4.83, 3.392, 24.158], [10.083, 9.791, 24.587], [10.078, 7.349, 24.54], [1.344, 7.229, 20.46], [10.081, 5.982, 23.066], [2.684, 0.204, 19.144], [1.329, 3.394, 24.16], [6.583, 0.729, 23.056], [3.08, 5.982, 23.065], [4.566, 0.121, 15.786], [10.088, 6.147, 20.829], [4.548, 1.135, 18.919], [6.333, 0.86, 20.869], [6.416, 5.055, 18.591], [4.602, 2.322, 20.572], [6.694, 1.045, 18.949], [6.58, 4.54, 24.586], [6.996, 6.091, 20.35], [0.346, 2.162, 15.012], [9.176, 0.025, 15.838], [6.909, 7.821, 15.349], [10.08, 4.54, 24.588], [1.794, 1.534, 16.282], [3.079, 4.54, 24.588], [1.074, 4.902, 11.437], [7.736, 9.331, 16.741], [0.874, 0.61, 18.253], [7.605, 9.87, 12.261], [0.594, 6.506, 12.758], [9.218, 7.602, 17.269], [8.616, 2.778, 16.246], [3.521, 1.676, 15.339], [6.917, 7.079, 18.018], [5.634, 8.235, 13.62], [9.803, 3.388, 20.448], [2.458, 10.29, 10.774], [5.125, 8.131, 20.138], [1.245, 8.09, 16.943], [1.388, 6.087, 18.717], [9.218, 6.375, 14.61], [2.109, 9.062, 13.65], [4.484, 5.434, 18.324]]}, "structure_after_r2SCAN": {"cell_angstrom": [10.5, 10.5, 30.0], "elements": "O Si O O O O Si O O O Si O O Si O O Si Si Si O O Si O O O Si Si O Si O O O Si O O Si Si O O Si O Si O Si O O O O Si Si O O Si O O Si O O Si O O O O O O O Si O O O Si O O O Hf O O O O O Hf O O Hf O O Hf O O O Hf O O O Hf O O O Hf O Hf O O O O O O O O O O O Hf O O Hf Hf Hf O O Hf O O Hf Hf Hf Hf Hf Hf Hf O O O Hf Hf Hf O O O O O O Hf O Dy Dy O O O O Ra O O Dy Ra O Ra Ra O O Dy O", "tags": "010010001011001101110100101100110100100110001000000100100001011101101111112212221112112212212112212111222112122222112122222121222111111121111212111111111111111111", "positions_angstrom": [[7.891, 5.193, 6.551], [9.384, 1.879, 10.69], [6.822, 0.282, 8.281], [1.609, 0.13, 8.231], [3.458, 1.985, 12.333], [0.536, 1.276, 6.11], [8.693, 3.921, 7.215], [8.406, 7.182, 8.252], [8.486, 7.52, 12.249], [0.491, 7.145, 8.145], [8.725, 4.722, 10.277], [7.891, 1.906, 10.051], [2.058, 3.404, 5.601], [9.74, 7.282, 9.191], [9.823, 5.979, 10.247], [7.023, 8.723, 10.062], [4.563, 2.6, 8.49], [3.626, 9.269, 10.729], [9.694, 7.282, 13.385], [7.312, 5.072, 10.866], [5.439, 8.671, 7.984], [2.227, 1.155, 11.678], [3.94, 5.146, 5.462], [1.858, 6.798, 5.872], [2.418, 5.558, 10.126], [4.308, 0.776, 6.161], [5.754, 5.463, 11.294], [3.756, 8.876, 12.271], [6.03, 9.64, 9.134], [7.02, 7.79, 6.078], [9.688, 1.026, 11.949], [6.011, 1.609, 11.933], [7.302, 1.797, 8.547], [9.537, 8.577, 10.18], [4.41, 7.724, 5.716], [0.564, 7.515, 6.548], [6.863, 0.703, 13.004], [9.622, 7.086, 5.92], [4.414, 2.258, 5.412], [4.762, 2.542, 11.544], [9.619, 3.571, 11.073], [1.221, 1.483, 9.034], [6.127, 2.892, 8.587], [3.434, 6.524, 6.198], [5.087, 4.081, 11.863], [3.928, 3.719, 7.535], [5.436, 10.142, 5.804], [4.317, 1.161, 7.752], [8.194, 6.815, 6.672], [3.628, 3.622, 5.946], [8.135, 2.38, 7.263], [5.787, 10.521, 14.024], [0.884, 2.815, 6.53], [3.536, 6.479, 7.808], [1.593, 2.159, 10.538], [1.424, 10.497, 6.609], [8.848, 4.271, 8.776], [2.868, 0.084, 5.873], [5.616, 8.594, 6.367], [1.425, 0.56, 12.896], [0.703, 9.109, 6.291], [5.676, 6.581, 12.394], [5.93, 3.359, 19.228], [4.888, 10.114, 10.142], [10.112, 3.799, 6.442], [4.15, 2.489, 10.022], [3.56, 6.446, 9.417], [1.507, 2.741, 8.046], [5.013, 5.895, 9.904], [10.13, 1.392, 9.31], [8.185, 8.738, 11.203], [3.297, 7.999, 9.827], [7.526, 9.922, 18.95], [1.172, 10.394, 15.242], [9.812, 1.023, 23.011], [8.064, 10.407, 22.724], [8.381, 1.874, 18.565], [6.312, 10.085, 24.536], [8.063, 7.683, 22.532], [8.059, 2.433, 22.525], [8.482, 7.161, 19.288], [10.256, 8.779, 13.728], [6.014, 0.639, 16.875], [4.561, 8.937, 24.113], [2.744, 6.511, 20.84], [3.781, 8.964, 14.977], [1.06, 8.939, 24.117], [1.06, 5.16, 22.727], [6.616, 4.934, 16.514], [4.561, 10.408, 22.721], [8.06, 3.684, 24.111], [2.968, 10.627, 17.137], [8.062, 5.158, 22.724], [9.865, 0.988, 20.858], [9.49, 10.704, 19.222], [2.812, 2.392, 24.48], [2.816, 7.643, 24.489], [1.943, 3.432, 17.383], [6.311, 6.272, 23.015], [2.873, 1.148, 20.913], [9.993, 0.571, 14.124], [10.013, 8.725, 19.491], [4.559, 5.16, 22.725], [6.308, 7.644, 24.484], [6.31, 2.392, 24.478], [2.917, 3.757, 20.136], [7.984, 1.514, 13.781], [4.557, 7.684, 22.529], [2.246, 9.032, 19.502], [4.559, 2.433, 22.524], [9.807, 2.391, 24.483], [1.06, 10.408, 22.724], [2.81, 1.023, 23.009], [1.058, 7.686, 22.534], [8.461, 5.436, 18.262], [7.837, 6.491, 16.265], [8.062, 8.936, 24.115], [2.54, 4.904, 18.644], [2.81, 10.085, 24.537], [1.057, 2.436, 22.527], [4.56, 3.684, 24.11], [9.813, 10.083, 24.54], [9.808, 7.641, 24.493], [1.094, 7.476, 20.406], [9.81, 6.274, 23.018], [2.458, 0.424, 19.122], [1.059, 3.686, 24.113], [6.313, 1.021, 23.009], [2.81, 6.274, 23.017], [4.378, 0.312, 15.732], [9.816, 6.417, 20.767], [4.369, 1.206, 18.936], [6.134, 1.166, 20.847], [6.168, 5.276, 18.495], [4.382, 2.53, 20.523], [6.479, 1.238, 18.915], [6.31, 4.832, 24.538], [6.774, 6.31, 20.238], [0.148, 2.266, 14.996], [8.999, 0.063, 15.781], [6.854, 7.926, 15.259], [9.81, 4.832, 24.54], [1.657, 1.747, 16.262], [2.809, 4.832, 24.54], [1.03, 4.927, 11.468], [7.481, 9.441, 16.716], [0.685, 0.842, 18.166], [7.547, 9.877, 12.22], [0.52, 6.498, 12.763], [9.013, 7.834, 17.254], [8.232, 2.846, 16.094], [3.364, 1.862, 15.23], [6.676, 7.332, 17.892], [5.494, 8.298, 13.67], [9.48, 3.669, 20.467], [2.452, 10.384, 10.677], [4.882, 8.306, 20.06], [1.01, 8.377, 16.967], [1.137, 6.308, 18.681], [9.14, 6.409, 14.629], [1.999, 9.128, 13.682], [4.254, 5.747, 18.249]]}, "notes_on_the_results": {"known_limit": "Where our DFT code holds a lanthanide's 4f shell in the core, it uses pslibrary's PAW files with an added f projector. That projector was set by agreement with VASP, so a repeat in VASP isn't wholly independent. "}, "run_times": ["melt and quench of 2 cells with the learned potential PET-MAD, 64 runs (162 atoms): 3,016 to 5,166 s each on 4 vCPUs (AMD EPYC, Intel Xeon).", "r²SCAN relaxation in our DFT code, 126 runs (162 atoms): 286 to 3,027 s each on 16 vCPUs (AMD EPYC, Intel Xeon).", "HSE06 single point in our DFT code, 4 runs (162 atoms): 567 to 840 s each on 16 vCPUs (AMD EPYC)."]}